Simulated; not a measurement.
{"formula": "NaTiVTe4", "space_group": "P1", "property": "magnetic ground state among collinear orders", "method": {"name": "r²SCAN+rVV10", "program": "dft", "known_error": "On metals of V to Ni other than oxides and halides in our tests, it told rightly whether a magnet has a net moment or is an antiferromagnet in 82 of 96, made strong magnets' net moments 14% too large on average, and gave moments to 13 of 22 that have no magnetic order. Its competing phases and elements may have used any of our builds. Put on one zero, their energies agreed within 0.13 meV per atom in nine of ten, but about one magnetic run in fifty ended in another state."}, "notes": ["The moments are spins alone, and a site's is that within a sphere whose radius is about 0.4 of its atom's shortest bond.", "A label such as Ti2 counts that element's sites, in the structure's order.", "The values with spin–orbit coupling rest on a further run, with no atom moved and the spins started along c. All the others leave it out.", "The polarisation is averaged over about 0.1 eV.", "Moments that are too large can reverse the polarisation's sign, as they do in iron.", "In our tests, without rVV10, r²SCAN made most magnetic metals' net moments too large, a few by over half. A weak moment can be several times too large, and even a large one may not be real."], "caution": "Some of these results are doubtful; see the notes after them.", "values": {"magnetic_order": "ferromagnetic", "kind_of_order_is_decided_in_this_method": false, "net_moment_μB_per_formula_unit": 2.24, "magnetisation_T": 0.13, "site_moments_μB": {"Ti2": 0.23, "Ti1": 0.31, "V1": 2.02, "V2": 2.02, "Te8": -0.07, "Te7": -0.1, "Te1": -0.08, "Te2": -0.1, "Te4": -0.06, "Te3": -0.06, "Te5": -0.06, "Te6": -0.06}, "spin_polarisation_at_fermi_level_percent": 69, "with_spin_orbit": {"sizes_of_spin_moments_μB": {"Ti": 0.27, "V": 2.04}, "net_spin_moment_μB_per_formula_unit": 2.29}, "without_it_on_the_same_k_points": {"sizes_of_spin_moments_μB": {"Ti": 0.23, "V": 2.01}, "net_spin_moment_μB_per_formula_unit": 2.14}, "list_of_orders": [{"order": "spins opposed in none of the V–V pairs at 3.81 Å, none at 6.68 Å and all at 8.15 Å", "energy_meV_per_magnetic_atom": -0.7}, {"order": "parallel spins", "energy_meV_per_magnetic_atom": 0}, {"order": "spins opposed in none of the V–V pairs at 3.81 Å, all at 6.68 Å and all at 8.15 Å", "energy_meV_per_magnetic_atom": 7.8}, {"order": "spins opposed in none of the V–V pairs at 3.81 Å, all at 6.68 Å and none at 8.15 Å", "energy_meV_per_magnetic_atom": 9.3}, {"order": "spins opposed in all of the V–V pairs at 3.81 Å, none at 6.68 Å and half at 8.15 Å", "energy_meV_per_magnetic_atom": 30}]}, "structure": {"cell": {"a": 6.612, "b": 7.681, "c": 8.169, "alpha": 76.36, "beta": 82.4, "gamma": 90}, "sites": [["Na", "1a", 0, 0, 0], ["Na", "1a", 0.0119, 0.4859, 0.0017], ["Ti", "1a", 0.4058, 0.6193, 0.4983], ["Ti", "1a", 0.4152, 0.1185, 0.4971], ["V", "1a", 0.8671, 0.391, 0.4966], ["V", "1a", 0.8671, 0.8476, 0.4969], ["Te", "1a", 0.0769, 0.1657, 0.3105], ["Te", "1a", 0.0929, 0.6722, 0.2871], ["Te", "1a", 0.1843, 0.8185, 0.6975], ["Te", "1a", 0.185, 0.3193, 0.696], ["Te", "1a", 0.584, 0.4255, 0.2749], ["Te", "1a", 0.5837, 0.9242, 0.2745], ["Te", "1a", 0.678, 0.5613, 0.7274], ["Te", "1a", 0.6943, 0.0657, 0.7101]], "relaxed_in": "r²SCAN+rVV10", "starting_structure": "a calculated one, made by putting other elements into a structure from the Materials Project or the Crystallography Open Database and relaxing it with the learned potential PET-OMat"}, "ground_state": {"method": "r²SCAN+rVV10", "program": "dft", "energy_above_hull_meV_per_atom": 25}, "notes_on_the_results": {"notes": ["By their coarse meshes of k-points, the list's energies can be several meV off.", "The crystal's relaxation began in space group Cm with 7 atoms in the primitive cell, and didn't keep that symmetry.", "Started from a learned potential's guess instead, DFT relaxes the crystal into another form, with space group Cm and 27.87 Å³ per atom, which is 13 meV per atom lower, and which the energy above the hull doesn't count. That form is ferromagnetic, with moments of up to 1.96 μB within atomic spheres.", "The magnetic order is undecided, since an order that lay near or below parallel spins in rougher runs has no final run on this structure. The values are for the lowest that has one.", "This is the lowest state found from nine collinear starts. The list's distances and energies, per V, are from rougher runs with fewer k-points, on the structure to which parallel spins first relaxed. With the two compared states relaxed and with the full k-points, the best other state (spins opposed in half of the pairs at 3.81 Å, none at 6.68 Å and 3/4 at 8.15 Å) lies 10.4 meV per V higher. The list leaves out further states, from +24 up.", "Parallel spins gain 16.5 meV per V by a distortion that changes the crystal's symmetry, to which an opposed order led.", "Another order, which lay 0.7 meV per V below parallel spins in the rougher runs, has no final run on this state's structure. So their lead may be smaller."]}}